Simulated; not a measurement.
{"formula": "Na2PbRhF8", "space_group": "P2/m", "property": "refractive index and optical absorption", "method": {"name": "r²SCAN by independent particles, moved to HSE06's gap, without excitons, local fields, phonons or spin–orbit coupling", "program": "dft", "known_error": "We have no test on magnets, and in our tests on 54 other crystals with direct gaps over 1.2 eV, it missed the refractive index measured below the gap by 3% on average."}, "notes": ["Spin–orbit coupling, which is left out, may change the gap and this spectrum.", "The onsets share the error of HSE06's gap. In our one test on a magnet of a 4d or 5d metal HSE06's gap was about 2 eV wider than the measured one, and in 44 magnetic insulators of 3d metals it missed by 0.7 eV on average.", "Coordinates of k are in the reciprocal axes of the conventional cell.", "The remaining notes are on the crystal's structure and ground state.", "The magnetic orders were compared without spin–orbit coupling, which is strong on Rh, and can change which is lowest.", "r²SCAN can choose the wrong magnetic order, or give one to a crystal that really has none."], "caution": "Some of these results are doubtful; see the notes after them.", "structure": {"cell": {"a": 5.133, "b": 7.378, "c": 9.451, "beta": 93.28}, "sites": [["Na", "2i", 0, 0.2415, 0], ["Na", "2k", 0, 0.259, 0.5], ["Pb", "2m", 0.4924, 0, 0.2834], ["Rh", "2n", 0.4998, 0.5, 0.7575], ["F", "2m", 0.1272, 0, 0.143], ["F", "2m", 0.2415, 0, 0.4717], ["F", "2n", 0.2079, 0.5, 0.1116], ["F", "2n", 0.211, 0.5, 0.6208], ["F", "4o", 0.3347, 0.3109, 0.3467], ["F", "4o", 0.3375, 0.3071, 0.8573]], "relaxed_in": "r²SCAN", "starting_structure": "a calculated one from the Alexandria database"}, "values": {"refractive_index_at_long_wavelengths": 1.67, "electronic_permittivity": 2.8, "refractive_index_at_589_nm": 1.54, "refractive_index_at_589_nm_by_polarisation": {"at 14° from c": 1.49, "along b": 1.51, "at 17° from a": 1.61}, "birefringence_at_long_wavelengths": 0.064, "birefringence_at_589_nm": 0.12, "abbe_number": null, "onset_of_direct_absorption_at_1_per_μm_eV": 1.65, "onset_above_band_gap_eV": 0.07, "onset_of_direct_absorption_at_10_per_μm_eV": 4.44, "direct_absorption_at_589_nm_per_μm": 1.5, "efficiency_of_an_ideal_solar_cell_0.5_μm_thick_by_direct_absorption_percent": 16.7}, "ground_state": {"method": "r²SCAN", "program": "dft", "energy_above_hull_meV_per_atom": 39, "magnetic_order": "ferromagnetic", "kind_of_order_is_decided_in_this_method": false}, "notes_on_the_results": {"notes": ["Every transition is moved up by 1.35 eV, which makes the least direct gap 1.63 eV, as in HSE06. The band gap in HSE06 is 1.57 eV, and without phonons nothing is absorbed between the two.", "The transition across r²SCAN's least direct gap, at a point near k = (0.44, 0, 0.21), is forbidden or nearly so: its Kane energy 2|p|²/m is under 0.01 eV. No transition at that point up to 3.0 eV higher has a mean Kane energy of 1 eV.", "Some polarisation reaches 1 per μm at 1.63 eV, and at 1.72 eV all of them do, a spread of 0.09 eV. The first polarisation lies at 20° from c and the last along b, 90° apart.", "Up to 9 eV, the mean ε₂, smoothed by 0.1 eV, has 5 peaks, of which the lowest in energy and the most prominent are 1.0 at 1.8 eV, 1.5 at 4.7 eV, 4.0 at 7.7 eV and 6.0 at 8.5 eV.", "Light of 589 nm lies above the direct gap, so the index there is the real part of a complex one, which we haven't tested and which can change fast with the wavelength. The mean index rises by 0.1419 from 656 to 486 nm, for an Abbe number of 3.8, which doesn't count, since the crystal absorbs at or near those wavelengths.", "Sunlight (AM1.5G) offers 26.4 mA/cm² above the band gap of 1.57 eV, of which a film 500 nm thick on a mirror, with no reflection at its front, absorbs 14.4 by direct transitions. With only the radiative loss of a perfect absorber with that gap, a film's efficiency would be 16.7%. That is as uncertain as the absorption near the edge.", "The shift exceeds the gap that it corrects, so the strength of the absorption near the edge is uncertain. Where that absorption is strong, the index is uncertain too, even at long wavelengths. In a magnet one shift for all transitions is crude, and those within an ion's own shell, which colour many such crystals, are missing. With Pb, spin–orbit coupling could lower the edge by anything from almost nothing to about 1.2 eV, and no value from this spectrum is corrected for that. If p, d or f levels of Pb form a band edge, spin–orbit coupling mixes them, which can brighten a weak or forbidden transition, though not one that parity forbids, and can shrink the spread between polarisations.", "The remaining notes are on the crystal's structure and ground state.", "The crystal's relaxation began in space group P2/m with 12 atoms in the primitive cell, and didn't keep that symmetry.", "The magnetic order is undecided, since the lowest states are too close to rank with confidence.", "The gap depends on the order: in r²SCAN and on the same k-points, another state, with opposed spins and no net moment, has a gap that is 0.12 eV wider.", "Without a U, the gap in r²SCAN of a compound with moments on an open d shell can be several times too narrow."]}, "run_times": {"this_property": ["HSE06 single point with band energies (24 atoms, 24 k-points, bands at 6 k-points, spin-polarised): 1.9 min on 16 vCPUs (Intel Xeon).", "r²SCAN single point with independent-particle optics (24 atoms, 120 k-points, 60-point k-mesh for the optics, 191 bands, k·p interpolation between the k-points, spin-polarised): 36 s on 16 vCPUs (AMD EPYC).", "r²SCAN single point with independent-particle optics (24 atoms, 120 k-points, 1 k-point for the optics, 38 empty bands, spin-polarised): 33 s on 16 vCPUs (AMD EPYC).", "Together these used 49 vCPU-minutes."]}}